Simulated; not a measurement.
{"formula": "Zn3Te2Se", "space_group": "Cc", "property": "point defect", "of": {"defect": "Se on Zn's site", "site": ["Zn", "4a", 0.0268, 0.4165, 0.0199]}, "method": {"name": "DD-RSH-CAM supercell at one k-point, with the atoms held where r²SCAN+rVV10 left them after a search in PBEsol, and corrected for its size", "program": "VASP 6.6.1, with our DFT code for the band gap and the permittivities, and pydefect 0.10.1 for the correction", "known_error": "This sort of defect wasn't checked systematically, but donors' levels deeper than 0.1 eV were 0.4 eV from measured ones on average, and anion vacancies' 0.2 eV."}, "notes": ["Charges from +4 to −2 were calculated, in a supercell of 48 atoms whose images lie 11.1 Å apart. There, at one mean-value k-point, away from Γ, VASP relaxed 28 defect structures with PBEsol, and then, with r²SCAN+rVV10, the best at each charge that the defect held. A relaxation stops, often at its first step in the second functional, once it is predicted to gain under 4 meV more in the first or 8 meV in the second, and that gain is counted. One that runs out of steps may have up to 50 meV left. The size correction (after Kumagai and Oba) uses a static permittivity of 10.1 to 10.2 by axis. Of three sites it is on the one that is lowest at a charge of +4, by 0.00 and 0.29 eV in PBEsol. Its other charges were started only there, and on another site its levels may differ.", "Only the nearest neighbours are listed, so longer bonds may be left out.", "The remaining notes are on the crystal's structure and ground state.", "The gap in r²SCAN+rVV10 is typically 20 to 30% too narrow, by our tests.", "With spin–orbit coupling a gap in r²SCAN+rVV10 is usually too narrow, so it needn't be nearer the real one than the gap without."], "caution": "Some of these results are doubtful; see the notes after them.", "structure": {"cell": {"a": 7.269, "b": 12.589, "c": 7.265, "beta": 109.43}, "sites": [["Zn", "4a", 0, 0.0751, 0], ["Zn", "4a", 0.0044, 0.2396, 0.5187], ["Zn", "4a", 0.0268, 0.4165, 0.0199], ["Te", "4a", 0.3847, 0.0846, 0.1374], ["Te", "4a", 0.3854, 0.253, 0.6371], ["Se", "4a", 0.3853, 0.42, 0.1382]], "relaxed_in": "r²SCAN+rVV10", "starting_structure": "a calculated one from the Alexandria database"}, "values": {"host_band_gap_eV": 2.72, "stable_charges": [2, 1, 0, -2], "further_charges_may_be_stable": true, "transition_levels": [{"charges": "+2/+1", "above_valence_band_eV": 0.2, "below_conduction_band_eV": 2.52}, {"charges": "+1/0", "above_valence_band_eV": 0.55, "below_conduction_band_eV": 2.17}, {"charges": "0/-2", "above_valence_band_eV": 1.56, "below_conduction_band_eV": 1.17}]}, "ground_state": {"method": "r²SCAN+rVV10", "program": "our DFT code", "energy_above_hull_meV_per_atom": 13, "magnetic_order": "none"}, "notes_on_the_results": {"notes": ["VASP then ran DD-RSH-CAM on five of the defect's structures and on the perfect cell, with the atoms held. Those are the states that were stable in r²SCAN or might become so, and the hybrid hasn't tested any other charge. The valence-band top is the perfect cell's highest level, moved by r²SCAN's step from its k-point to the true top, and the gap of 2.7 eV is DD-RSH-CAM's by our DFT code. These values leave out spin–orbit coupling, which narrows the ground state's gap by 0.21 eV. DD-RSH-CAM's share of exact exchange falls from 100% at short range to 14% at long range, which is the inverse of the crystal's electronic permittivity, and is half way between at 0.4 Å.", "As the Fermi level rises through the gap, the defect's charge goes from +2 to +1, then 0, then −2. (+2/+1) lies 0.20 eV above the valence-band top and 2.52 eV below the conduction-band bottom. (+1/0) lies 0.55 eV above the valence-band top and 2.17 eV below the conduction-band bottom. (0/−2) lies 1.56 eV above the valence-band top and 1.17 eV below the conduction-band bottom. It takes more than one electron at once, but there the charge −1 lies 0.06 eV higher, so near that a negative U isn't shown.", "Counting from the valence-band top, the study from r²SCAN+rVV10's energies, in HSE06's gap of 2.2 eV, has (+2/+1) at 0.02 eV; (+1/0) at 0.40 eV; (0/−2) at 1.33 eV. That puts (+2/+1) 2.20 eV, (+1/0) 1.83 eV and (0/−2) 0.90 eV below HSE06's conduction-band bottom.", "At a charge of +2, it has 1 Se at 2.69 Å and 3 Te at 2.77 Å, where Zn had 1 Se at 2.46 Å and 3 Te at 2.62 Å. At a charge of +1, with one unpaired electron and 86% of the atoms' spin on one Te and one Se, it has 1 Se at 2.66 Å and 3 Te at 2.72 to 3.19 Å, where Zn had 1 Se at 2.46 Å and 3 Te at 2.62 Å, and lies 0.5 Å off the site. At a charge of 0, it has 1 Se at 2.66 Å and 2 Te at 2.70 Å, where Zn had 1 Se at 2.46 Å and 3 Te at 2.62 Å (of which 1 Te is now 3.50 Å away), and lies 0.9 Å off the site. At a charge of −2, it has 1 Se at 2.45 Å, 2 Zn at 2.47 to 2.54 Å and 1 Te at 3.10 Å, where Zn had 1 Se at 2.46 Å and 3 Te at 2.62 Å (of which 2 Te are now 3.65 to 3.72 Å away), and lies 1.8 Å off the site, and one Se atom has moved 1.3 Å away from the defect's site.", "That near the valence-band top, and at so high a charge, (+2/+1) may not lie in the gap at all, given the error of the correction for the cell's size."]}, "run_times": {"this_property": ["Our DFT code, r²SCAN DFPT permittivity and Born charges with their ground state (12 atoms, 60 k-points, 5×5×5 k-mesh for the density and further k-points of its own for the field's response): 9.6 min on 4 vCPUs (Intel Xeon).", "Our DFT code, RPA@r²SCAN dielectric matrix at one q-point with its ground state (12 atoms, 3 k-points, 1,308 empty bands, 150 eV screening cutoff): 34 s on 16 vCPUs (AMD EPYC).", "Our DFT code, DD-RSH-CAM single point (12 atoms, 36 k-points): 96 s on 16 vCPUs (AMD EPYC).", "Our DFT code, DD-RSH-CAM's screened stand-in single point with band energies (12 atoms, 36 k-points, bands at 2 k-points): 3.1 min on 16 vCPUs (AMD EPYC).", "Our DFT code, r²SCAN single point, 2 runs (12 atoms): 22 s (5×5×5 k-mesh) and 29 s (36 k-points) on 4 vCPUs.", "Our DFT code, r²SCAN single point with band energies, 2 runs (12 atoms, 36 k-points): 11 s (bands at 83 k-points) and 11 s (bands at 19 k-points) on 16 vCPUs (AMD EPYC).", "Our DFT code, r²SCAN single point with band energies (12 atoms, 4×4×4 k-mesh, bands at 4 k-points): 25 s on 4 vCPUs (AMD EPYC).", "Our DFT code, HSE06 single point with band energies (12 atoms, 36 k-points, bands at 2 k-points): 2.5 min on 16 vCPUs (AMD EPYC).", "Our DFT code, r²SCAN DFPT Γ-point phonons, permittivity and Born charges with their ground state (12 atoms, 60 k-points, 5×5×5 k-mesh for the density and further k-points of its own for the field's response): 3.7 min on 16 vCPUs (AMD EPYC).", "pydefect, finite-size charge corrections, 30 runs: 1 to 3 s each on 4 vCPUs (AMD EPYC), summing to 65 s.", "Its runs, timed or not, include those on the perfect crystal, and the semilocal search for the defect's structures."]}}